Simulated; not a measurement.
{"formula": "VMnAl", "space_group": "I4mm", "property": "magnetic ordering temperature, exchange couplings and magnons", "method": {"name": "r²SCAN linear response, with a classical Monte Carlo", "program": "The DFT code and UppASD 6.0.2"}, "notes": ["The spins are turned slightly, with all the electrons free to relax, and the energy is mapped on E = −Σ J e·e over pairs of unit vectors, so a positive J favours parallel spins.", "The Curie–Weiss temperature is much rougher than an ordering temperature, and can have the wrong sign where couplings compete.", "A coupling's neighbours are the number of such pairs that an atom of its first site has, on average.", "The remaining notes are on the crystal's structure and ground state.", "r²SCAN can give a metal moments that are too large, or that the real one lacks, and can choose the wrong order.", "r²SCAN's large moments on V made several metals' volumes over 5% too large in our tests."], "caution": "Some of these results are doubtful; see the notes after them.", "structure": {"cell": {"a": 3.086, "c": 8.77}, "sites": [["V", "2a", 0, 0, 0], ["Mn", "2a", 0, 0, 0.3529], ["Al", "2a", 0, 0, 0.6787]], "relaxed_in": "r²SCAN", "starting_structure": "a calculated one from the Open Quantum Materials Database"}, "values": {"neel_temperature_K": 1820, "mean_field_temperature_K": 2900, "curie_weiss_temperature_K": -2490, "model_keeps_the_order": true, "magnon_bandwidth_meV": 715, "fastest_magnon_speed_km_per_s": 150, "slowest_magnon_speed_km_per_s": 73, "mean_spins_with_what_they_induce_μB": {"V": 2.15, "Mn": 2.74}, "chief_couplings": [{"pair": "V–Mn", "distance_Å": 2.54, "neighbours": 4, "spins": "opposed", "J_meV": -170.1}, {"pair": "V–Mn", "distance_Å": 3.09, "neighbours": 1, "spins": "parallel", "J_meV": -29.1}, {"pair": "V–Mn", "distance_Å": 4.37, "neighbours": 4, "spins": "parallel", "J_meV": 21.3}, {"pair": "V–Mn", "distance_Å": 5.05, "neighbours": 8, "spins": "opposed", "J_meV": -3.0}, {"pair": "V–V", "distance_Å": 3.09, "neighbours": 4, "spins": "parallel", "J_meV": 0.6}, {"pair": "V–V", "distance_Å": 4.9, "neighbours": 8, "spins": "opposed", "J_meV": 5.9}, {"pair": "Mn–Mn", "distance_Å": 3.09, "neighbours": 4, "spins": "parallel", "J_meV": -1.2}, {"pair": "Mn–Mn", "distance_Å": 4.9, "neighbours": 8, "spins": "opposed", "J_meV": -7.1}]}, "ground_state": {"method": "r²SCAN", "program": "dft", "energy_above_hull_meV_per_atom": null, "magnetic_order": "antiferromagnetic"}, "notes_on_the_results": {"notes": ["In this calculation it is a metal.", "All of one atom's couplings add up to: V +741, Mn +757 meV. In such a sum each counts as positive where it favours this order. The model fades them out between 12 and 24 Å, and each sum is of the faded ones, though the chief couplings are given whole. In the model, parallel spins lie 693 meV per spin above this order, with the structure held.", "In the model this order is stable against every small turn, so no spiral, canting or other order lies lower.", "The magnons are from linear spin-wave theory without anisotropy. The higher magnons would be broadened by the electrons' spin flips.", "The response is on a k-mesh of 1,024 points, with a smearing of 0.1 eV.", "A metal's distant couplings converge slowly. In our test on 142 metals of up to 16 atoms, by the force theorem, a k-mesh 1.5 times as fine, with the couplings faded out by 36 Å, changed the mean-field temperature by a median 1%. It changed those stiffnesses and magnon speeds that we would give as values by a median 3%, and one in ten by over 14%, and it reversed the order's stability against small turns in 9 of the metals.", "The remaining notes are on the crystal's structure and ground state.", "The energy above the hull isn't given, since it didn't pass our checks.", "Against the structure on which the magnetic orders were first compared, the lowest one's relaxation strains the crystal by up to 3.5%."]}, "run_times": {"this_property": ["r²SCAN single point (6 atoms, 243 k-points, spin-polarised, light settings): 7 s on 4 vCPUs (AMD EPYC).", "r²SCAN single point with exchange couplings (6 atoms, 1,024 k-points, spin-polarised): 12 min on 8 vCPUs (Intel Xeon).", "UppASD, classical Heisenberg Monte Carlo temperature scan with the model's ground state and spin waves (4 spins and 5,516 couplings per cell, supercells of some thousands of spins): 15 min on 4 vCPUs (Intel Xeon).", "Together these used 2.7 vCPU-hours."]}}